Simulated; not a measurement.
{"formula": "In4IBrCl2", "space_group": "P2/m", "property": "effective masses", "method": {"name": "r²SCAN+rVV10 without spin–orbit coupling or phonons, as the bare bands' conductivity masses, averaged over each edge's carriers at 300 K", "program": "The DFT code and BoltzTraP2 26.3.1", "known_error": "In our tests against HSE06 with spin–orbit coupling, r²SCAN's mean masses were 8% off for the electrons of 12 semiconductors and 13% off for the holes of nine, which were mostly too light."}, "notes": ["A carrier's mass is the harmonic mean over directions.", "The distance to the next band is the least at one k-point, among the states within 0.1 eV of the edge.", "Spin–orbit coupling on its heavy atoms can change the masses markedly.", "Coordinates of k are in the reciprocal axes of the conventional cell."], "caution": "Some of these results are doubtful; see the notes after them.", "structure": {"cell": {"a": 5.6, "b": 5.692, "c": 9.575, "beta": 125.44}, "sites": [["In", "2m", 0.1498, 0, 0.7221], ["In", "2n", 0.3312, 0.5, 0.2433], ["I", "1a", 0, 0, 0], ["Br", "1f", 0, 0.5, 0.5], ["Cl", "1e", 0.5, 0.5, 0], ["Cl", "1g", 0.5, 0, 0.5]], "relaxed_in": "r²SCAN+rVV10", "starting_structure": "a calculated one from the Alexandria database"}, "values": {"electron_mass_mₑ": 0.24, "electron_masses_by_direction_mₑ": {"along b": 0.2, "along a": 0.22, "normal to the ab plane": 0.33}, "electron_density_of_states_mass_mₑ": 0.23, "effective_density_of_conduction_states_at_300_K_per_cm3": 2.8e+18, "conduction_bottom_at": "zone-boundary point k = (0.5, 0.5, −0.5)", "distance_to_the_next_conduction_band_eV": 0.24, "hole_mass_mₑ": 0.32, "hole_masses_by_direction_mₑ": {"along b": 0.23, "at 3° from the normal to the bc plane": 0.3, "at 3° from c": 0.56}, "hole_density_of_states_mass_mₑ": 0.34, "effective_density_of_valence_states_at_300_K_per_cm3": 5e+18, "valence_top_at": "zone-boundary point k = (0.5, 0.5, −0.5)", "distance_to_the_next_valence_band_eV": 0.13}, "ground_state": {"method": "r²SCAN+rVV10", "program": "dft", "energy_above_hull_meV_per_atom": 74, "magnetic_order": "none"}, "notes_on_the_results": {"notes": ["With spin–orbit coupling the conduction bottom is at Γ, so the electrons' masses may differ from these.", "The remaining notes are on the crystal's structure and ground state.", "The crystal's relaxation moved far from the starting structure.", "At its size, the gap in r²SCAN+rVV10 is typically 20 to 40% too narrow, by our tests, and can be under half the real one."]}, "run_times": {"this_property": ["r²SCAN+rVV10 single point with band energies, 6 runs (8 atoms, 36 k-points): from 4 s (bands at 227 k-points) to 21 s (bands at 320 k-points) on 16 vCPUs, summing to 64 s.", "BoltzTraP2, band interpolation and Boltzmann transport (8 atoms, 6 bands, 711 irreducible k-points): 24 s on 4 vCPUs (AMD EPYC).", "Together these used 19 vCPU-minutes."]}}